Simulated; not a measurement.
{"formula": "TiTaN2", "space_group": "P4/mmm", "property": "vacancy", "of": {"defect": "Ti vacancy", "charge": 0}, "method": {"name": "r²SCAN supercell, relaxed in a fixed cell", "program": "dft", "known_error": "In 25 pure metals the vacancy's energy was 0.3 eV from the measured one on average and up to 1.1 eV off; no alloy or metallic compound was checked, and of magnetic compounds only two oxides, whose O vacancies were 0.3 and 0.9 eV too high."}, "notes": ["It is in a supercell of 72 atoms that repeats every 9.6 Å.", "In the compound the chemical potential of Ti is at most its element's, and wherever it is lower, the vacancy costs less by as much.", "The values leave out spin–orbit coupling."], "caution": "Some of these results are doubtful; see the notes after them.", "values": {"formation_energy_with_its_atom_put_in_its_element_eV": 1.27, "the_same_with_no_atom_moved_eV": 1.98, "element_as": "ω-Ti (space group P6/mmm, lower in r²SCAN than its usual form)", "change_of_net_moment_muB": 0.0}, "structure": {"cell": {"a": 3.061, "c": 4.31}, "sites": [["Ti", "1a", 0, 0, 0], ["Ta", "1d", 0.5, 0.5, 0.5], ["N", "1b", 0, 0, 0.5], ["N", "1c", 0.5, 0.5, 0]], "relaxed_in": "r²SCAN", "starting_structure": "an ordered model of a disordered alloy, made by putting other elements into a structure from the Materials Project or the Crystallography Open Database and relaxing it with the learned potential PET-OMat"}, "ground_state": {"method": "r²SCAN", "program": "dft", "energy_above_hull_meV_per_atom": 154, "magnetic_order": "none"}, "notes_on_the_results": {"notes": ["Another defect let the crystal relax to a form that is 3 meV per atom lower, so the crystal may be unstable, though in a metal so small a gain may come from the sampling of k-points.", "Relaxing moves the nearest atoms: 6 N by 0.04 Å outwards on average.", "The final run's finer k-points raised the vacancy's energy by 0.08 eV, which is included. The vacancy is set against the supercell relaxed without it, which lies 0.10 eV under the undistorted crystal. A learned potential (PET-OMat) gave DFT its first guess. It finds the crystal itself ready to distort, as DFT does, so it didn't look for other minima, and one may be lower."]}, "run_times": {"this_property": ["The learned potential PET-OMat, relaxations of a supercell with a vacancy (71 atoms, 1 defect position): 17 s on 16 vCPUs (AMD EPYC).", "r²SCAN relaxation in a fixed cell, 2 runs (3×3×3 k-mesh): 96 s (72 atoms, 10 steps) and 2.0 min (71 atoms, 7 steps) on 16 vCPUs (AMD EPYC).", "r²SCAN single point, 6 runs: from 15 s (4 atoms, 3,888 k-points) to 3.1 min (72 atoms, 6×6×6 k-mesh) on 16 vCPUs (AMD EPYC), summing to 8.3 min.", "r²SCAN single point (4 atoms, 486 k-points): 10 s on 4 vCPUs (AMD EPYC).", "Together these used 3.3 vCPU-hours.", "Its runs, timed or not, include those on the perfect crystal, but not any shared ones behind its element's energy."]}}